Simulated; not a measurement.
{"series": "Selective deposition: a molecule's loss from a layer of EtOH [ethanol] on amorphous HfO₂ with 6.7 OH per nm², by each co-reactant", "what_changes": "the co-reactant", "about": "These values are gathered from the members' own records, and the series may have further members that aren't given here. A pair of members is compared in the methods that have both. The methods disagree on it if two put it in opposite orders, each by more than any stated margin, and it's otherwise too close to tell if one is within that margin. Signs are counted likewise. A percentage is null where the mean size is within the margin. Agreement between methods doesn't show that they're right.", "quantities": [{"quantity": "the energy of the fastest reaction's top, from the reactants, in eV", "methods_and_checks": ["Each member is the first loss from one small, full layer, of a molecule from its better-held half (or of the nearest pairs, for a disulfide). A molecule's going back as it came is left out of the losses by heat. Which sorts were searched depends on what lies near those molecules, such as a proton of the face's, so a difference between members may be their packings' doing. A lower path, or another reaction altogether, may exist. Plane-wave PAW DFT on slabs in the DFT code. Learned potentials proposed the structures, r²SCAN+rVV10 converged them, and any other method is a single point on those. Energies have no zero-point terms. The fastest of the searched reactions is taken for each member, by transition-state theory at 250 °C and 10 Pa, so its sort can change along the series. No rate can exceed the gas's collisions with a site. A star marks what is bound to the surface, and an amorphous face is one small patch, whose sites may not be typical. A product can fall back until its by-product leaves, or until a further step uses it up, which is assumed to take a second. An H atom that splits off an arriving molecule on a metal is assumed not to return. This method's transition states missed our check against measurements: r²SCAN+rVV10 put 18 of 19, mostly of small molecules on silicon and metals, lower against the gas than experiments do, and was off by 0.38 eV on average (76% of their mean size, or 3.7 decades in a rate at 250 °C), and rev-vdW-DF2 by 0.30 eV (59%). A second check judged r²SCAN+rVV10's mean errors by pass marks that we fixed beforehand. Its measurements are mostly of small molecules, and its desorptions mostly of weakly bound ones, near 200 K. The 55 free-energy barriers to desorption from metals were 22% off, mostly too high, which passes, but is no better than guessing one value for all (rev-vdW-DF2 was 30% off, mostly too low, and misses). Without Au and Ag r²SCAN+rVV10's error is 32%, which would miss. The 31 on bare oxides and graphite were 18% off, which passes (rev-vdW-DF2 was 29% off, and misses). The 20 prefactors of desorption were 1.5 decades off, mostly too high, which only just passes, but is no better than guessing one value for all. The 16 free-energy barriers to a first reaction on metals were 26% off, mostly too low, which misses (rev-vdW-DF2 was 26% off, mostly too low, and misses). The 14 free-energy barriers to a layer's decomposition on metals were 51% off, mostly too high, which misses, and is no better than guessing one value for all (rev-vdW-DF2 was 50% off, and misses). The worst was four times too high, in a perfect layer that left its fragments no free site, and 3 more layers gave no value. The 10 chances that a precursor reacts at a collision were 4.2 decades off, too high in 8, which misses, and is no better than guessing one value for all (rev-vdW-DF2 was 4.0 decades off, too high in 8, and misses). About half of those references are our estimates from the dose that saturates a face, whereas the calculation is for its best site. The 12 chances that H₂ or CH₄ reacts at a collision with a metal were 1.6 decades off, too high in 12, which passes (rev-vdW-DF2 was 1.0 decades off, too high in 10, and passes). The 43 full layers' densities were 27% off, which misses. On metals the outcome was right for 42 of 43 molecules that react on heating, and 18 of 27 that leave whole, which misses. Another 5 of its slowest cases hadn't ended. No rate was checked for a precursor of Mo, Ru or Hf, on a native oxide, or for any precursor on a layer. These are calculated steps on ideal slabs, and no forecast of whether or where a film grows, even where the methods agree. A rule that we built on such steps called 22 of 50 published cases of selective deposition rightly (44%), where always saying “no selectivity” gets 25."], "members": [{"member": "H₂ [hydrogen]", "note": "C₂H₅O* + H₂ → EtOH + H*. In r²SCAN+rVV10 its products lie 0.62 eV above that top, which can matter more to its rate.", "r²SCAN+rVV10": 1.03, "rev-vdW-DF2": 1.08, "optB88-vdW": 1.11, "HSE06-D3(BJ)": 1.03, "ωB97M-V": 1.11}, {"member": "H₂O [water]", "note": "C₂H₅O* + H₂O → EtOH + OH*. In r²SCAN+rVV10 its products lie 0.55 eV above that top, which can matter more to its rate. ", "r²SCAN+rVV10": -0.39, "rev-vdW-DF2": -0.26, "optB88-vdW": -0.33, "HSE06-D3(BJ)": -0.23, "ωB97M-V": -0.32}], "agreement": {"margin": 0.03, "all methods": {"on_each_member's_sign": {"agree": 2, "disagree": 0}, "on_each_pair's_order": {"agree": 1, "disagree": 0}}, "rev-vdW-DF2 against r²SCAN+rVV10": {"on_each_member's_sign": {"agree": 2, "disagree": 0}, "on_each_pair's_order": {"agree": 1, "disagree": 0}, "mean_difference": 0.09, "mean_absolute_difference_as_percent_of_the_mean_size": 12.7, "mean_absolute_difference_in_changes_between_members_as_percent_of_their_mean_size": 5.6}, "optB88-vdW against r²SCAN+rVV10": {"on_each_member's_sign": {"agree": 2, "disagree": 0}, "on_each_pair's_order": {"agree": 1, "disagree": 0}, "mean_difference": 0.07, "mean_absolute_difference_as_percent_of_the_mean_size": 9.9, "mean_absolute_difference_in_changes_between_members_as_percent_of_their_mean_size": 1.4}, "HSE06-D3(BJ) against r²SCAN+rVV10": {"on_each_member's_sign": {"agree": 2, "disagree": 0}, "on_each_pair's_order": {"agree": 1, "disagree": 0}, "mean_difference": 0.08, "mean_absolute_difference_as_percent_of_the_mean_size": 11.3, "mean_absolute_difference_in_changes_between_members_as_percent_of_their_mean_size": 11.3}, "ωB97M-V against r²SCAN+rVV10": {"on_each_member's_sign": {"agree": 2, "disagree": 0}, "on_each_pair's_order": {"agree": 1, "disagree": 0}, "mean_difference": 0.075, "mean_absolute_difference_as_percent_of_the_mean_size": 10.6, "mean_absolute_difference_in_changes_between_members_as_percent_of_their_mean_size": 0.7}}}, {"quantity": "the fastest reaction's barrier from the bound molecule, in eV", "methods_and_checks": ["Each member is the first loss from one small, full layer, of a molecule from its better-held half (or of the nearest pairs, for a disulfide). A molecule's going back as it came is left out of the losses by heat. Which sorts were searched depends on what lies near those molecules, such as a proton of the face's, so a difference between members may be their packings' doing. A lower path, or another reaction altogether, may exist. Plane-wave PAW DFT on slabs in the DFT code. Learned potentials proposed the structures, r²SCAN+rVV10 converged them, and any other method is a single point on those. Energies have no zero-point terms. The fastest of the searched reactions is taken for each member, by transition-state theory at 250 °C and 10 Pa, so its sort can change along the series. No rate can exceed the gas's collisions with a site. A star marks what is bound to the surface, and an amorphous face is one small patch, whose sites may not be typical. A product can fall back until its by-product leaves, or until a further step uses it up, which is assumed to take a second. An H atom that splits off an arriving molecule on a metal is assumed not to return. This method's transition states missed our check against measurements: r²SCAN+rVV10 put 18 of 19, mostly of small molecules on silicon and metals, lower against the gas than experiments do, and was off by 0.38 eV on average (76% of their mean size, or 3.7 decades in a rate at 250 °C), and rev-vdW-DF2 by 0.30 eV (59%). A second check judged r²SCAN+rVV10's mean errors by pass marks that we fixed beforehand. Its measurements are mostly of small molecules, and its desorptions mostly of weakly bound ones, near 200 K. The 55 free-energy barriers to desorption from metals were 22% off, mostly too high, which passes, but is no better than guessing one value for all (rev-vdW-DF2 was 30% off, mostly too low, and misses). Without Au and Ag r²SCAN+rVV10's error is 32%, which would miss. The 31 on bare oxides and graphite were 18% off, which passes (rev-vdW-DF2 was 29% off, and misses). The 20 prefactors of desorption were 1.5 decades off, mostly too high, which only just passes, but is no better than guessing one value for all. The 16 free-energy barriers to a first reaction on metals were 26% off, mostly too low, which misses (rev-vdW-DF2 was 26% off, mostly too low, and misses). The 14 free-energy barriers to a layer's decomposition on metals were 51% off, mostly too high, which misses, and is no better than guessing one value for all (rev-vdW-DF2 was 50% off, and misses). The worst was four times too high, in a perfect layer that left its fragments no free site, and 3 more layers gave no value. The 10 chances that a precursor reacts at a collision were 4.2 decades off, too high in 8, which misses, and is no better than guessing one value for all (rev-vdW-DF2 was 4.0 decades off, too high in 8, and misses). About half of those references are our estimates from the dose that saturates a face, whereas the calculation is for its best site. The 12 chances that H₂ or CH₄ reacts at a collision with a metal were 1.6 decades off, too high in 12, which passes (rev-vdW-DF2 was 1.0 decades off, too high in 10, and passes). The 43 full layers' densities were 27% off, which misses. On metals the outcome was right for 42 of 43 molecules that react on heating, and 18 of 27 that leave whole, which misses. Another 5 of its slowest cases hadn't ended. No rate was checked for a precursor of Mo, Ru or Hf, on a native oxide, or for any precursor on a layer. These are calculated steps on ideal slabs, and no forecast of whether or where a film grows, even where the methods agree. A rule that we built on such steps called 22 of 50 published cases of selective deposition rightly (44%), where always saying “no selectivity” gets 25."], "members": [{"member": "H₂ [hydrogen]", "note": "C₂H₅O* + H₂ → EtOH + H*. In r²SCAN+rVV10 its products lie 0.62 eV above that top, which can matter more to its rate.", "r²SCAN+rVV10": 1.17, "rev-vdW-DF2": 1.18, "optB88-vdW": 1.25, "HSE06-D3(BJ)": 1.16, "ωB97M-V": 1.3}, {"member": "H₂O [water]", "note": "C₂H₅O* + H₂O → EtOH + OH*. In r²SCAN+rVV10 its products lie 0.55 eV above that top, which can matter more to its rate. ", "r²SCAN+rVV10": 0.74, "rev-vdW-DF2": 0.7, "optB88-vdW": 0.73, "HSE06-D3(BJ)": 0.75, "ωB97M-V": 0.82}], "agreement": {"margin": 0.03, "all methods": {"on_each_member's_sign": {"agree": 2, "disagree": 0}, "on_each_pair's_order": {"agree": 1, "disagree": 0}}, "rev-vdW-DF2 against r²SCAN+rVV10": {"on_each_member's_sign": {"agree": 2, "disagree": 0}, "on_each_pair's_order": {"agree": 1, "disagree": 0}, "mean_difference": -0.015, "mean_absolute_difference_as_percent_of_the_mean_size": 2.6, "mean_absolute_difference_in_changes_between_members_as_percent_of_their_mean_size": 11.6}, "optB88-vdW against r²SCAN+rVV10": {"on_each_member's_sign": {"agree": 2, "disagree": 0}, "on_each_pair's_order": {"agree": 1, "disagree": 0}, "mean_difference": 0.035, "mean_absolute_difference_as_percent_of_the_mean_size": 4.7, "mean_absolute_difference_in_changes_between_members_as_percent_of_their_mean_size": 20.9}, "HSE06-D3(BJ) against r²SCAN+rVV10": {"on_each_member's_sign": {"agree": 2, "disagree": 0}, "on_each_pair's_order": {"agree": 1, "disagree": 0}, "mean_difference": 0.0, "mean_absolute_difference_as_percent_of_the_mean_size": 1.0, "mean_absolute_difference_in_changes_between_members_as_percent_of_their_mean_size": 4.7}, "ωB97M-V against r²SCAN+rVV10": {"on_each_member's_sign": {"agree": 2, "disagree": 0}, "on_each_pair's_order": {"agree": 1, "disagree": 0}, "mean_difference": 0.105, "mean_absolute_difference_as_percent_of_the_mean_size": 11.0, "mean_absolute_difference_in_changes_between_members_as_percent_of_their_mean_size": 11.6}}}, {"quantity": "the fastest reaction's effective free-energy barrier G at 250 °C and 10 Pa, in eV, such that its rate for a site is (kT/h) exp(−G/kT)", "methods_and_checks": ["Each member is the first loss from one small, full layer, of a molecule from its better-held half (or of the nearest pairs, for a disulfide). A molecule's going back as it came is left out of the losses by heat. Which sorts were searched depends on what lies near those molecules, such as a proton of the face's, so a difference between members may be their packings' doing. A lower path, or another reaction altogether, may exist. Plane-wave PAW DFT on slabs in the DFT code. Learned potentials proposed the structures, r²SCAN+rVV10 converged them, and any other method is a single point on those. Energies have no zero-point terms. The fastest of the searched reactions is taken for each member, by transition-state theory at 250 °C and 10 Pa, so its sort can change along the series. No rate can exceed the gas's collisions with a site. A star marks what is bound to the surface, and an amorphous face is one small patch, whose sites may not be typical. A product can fall back until its by-product leaves, or until a further step uses it up, which is assumed to take a second. An H atom that splits off an arriving molecule on a metal is assumed not to return. This method's transition states missed our check against measurements: r²SCAN+rVV10 put 18 of 19, mostly of small molecules on silicon and metals, lower against the gas than experiments do, and was off by 0.38 eV on average (76% of their mean size, or 3.7 decades in a rate at 250 °C), and rev-vdW-DF2 by 0.30 eV (59%). A second check judged r²SCAN+rVV10's mean errors by pass marks that we fixed beforehand. Its measurements are mostly of small molecules, and its desorptions mostly of weakly bound ones, near 200 K. The 55 free-energy barriers to desorption from metals were 22% off, mostly too high, which passes, but is no better than guessing one value for all (rev-vdW-DF2 was 30% off, mostly too low, and misses). Without Au and Ag r²SCAN+rVV10's error is 32%, which would miss. The 31 on bare oxides and graphite were 18% off, which passes (rev-vdW-DF2 was 29% off, and misses). The 20 prefactors of desorption were 1.5 decades off, mostly too high, which only just passes, but is no better than guessing one value for all. The 16 free-energy barriers to a first reaction on metals were 26% off, mostly too low, which misses (rev-vdW-DF2 was 26% off, mostly too low, and misses). The 14 free-energy barriers to a layer's decomposition on metals were 51% off, mostly too high, which misses, and is no better than guessing one value for all (rev-vdW-DF2 was 50% off, and misses). The worst was four times too high, in a perfect layer that left its fragments no free site, and 3 more layers gave no value. The 10 chances that a precursor reacts at a collision were 4.2 decades off, too high in 8, which misses, and is no better than guessing one value for all (rev-vdW-DF2 was 4.0 decades off, too high in 8, and misses). About half of those references are our estimates from the dose that saturates a face, whereas the calculation is for its best site. The 12 chances that H₂ or CH₄ reacts at a collision with a metal were 1.6 decades off, too high in 12, which passes (rev-vdW-DF2 was 1.0 decades off, too high in 10, and passes). The 43 full layers' densities were 27% off, which misses. On metals the outcome was right for 42 of 43 molecules that react on heating, and 18 of 27 that leave whole, which misses. Another 5 of its slowest cases hadn't ended. No rate was checked for a precursor of Mo, Ru or Hf, on a native oxide, or for any precursor on a layer. These are calculated steps on ideal slabs, and no forecast of whether or where a film grows, even where the methods agree. A rule that we built on such steps called 22 of 50 published cases of selective deposition rightly (44%), where always saying “no selectivity” gets 25."], "members": [{"member": "H₂ [hydrogen]", "note": "C₂H₅O* + H₂ → EtOH + H*. In r²SCAN+rVV10 its products lie 0.62 eV above that top, which can matter more to its rate. In r²SCAN+rVV10 that rate is 10^-9.0 s⁻¹.", "r²SCAN+rVV10": 2.29, "rev-vdW-DF2": 2.23, "optB88-vdW": 2.37, "HSE06-D3(BJ)": 2.18, "ωB97M-V": 2.26}, {"member": "H₂O [water]", "note": "C₂H₅O* + H₂O → EtOH + OH*. In r²SCAN+rVV10 its products lie 0.55 eV above that top, which can matter more to its rate. In r²SCAN+rVV10 that rate is 10^4.2 s⁻¹. ", "r²SCAN+rVV10": 0.92, "rev-vdW-DF2": 0.99, "optB88-vdW": 0.99, "HSE06-D3(BJ)": 1.02, "ωB97M-V": 0.96}], "agreement": {"margin": 0.05, "all methods": {"on_each_member's_sign": {"agree": 2, "disagree": 0}, "on_each_pair's_order": {"agree": 1, "disagree": 0}}, "rev-vdW-DF2 against r²SCAN+rVV10": {"on_each_member's_sign": {"agree": 2, "disagree": 0}, "on_each_pair's_order": {"agree": 1, "disagree": 0}, "mean_difference": 0.005, "mean_absolute_difference_as_percent_of_the_mean_size": 4.0, "mean_absolute_difference_in_changes_between_members_as_percent_of_their_mean_size": 9.5}, "optB88-vdW against r²SCAN+rVV10": {"on_each_member's_sign": {"agree": 2, "disagree": 0}, "on_each_pair's_order": {"agree": 1, "disagree": 0}, "mean_difference": 0.075, "mean_absolute_difference_as_percent_of_the_mean_size": 4.7, "mean_absolute_difference_in_changes_between_members_as_percent_of_their_mean_size": 0.7}, "HSE06-D3(BJ) against r²SCAN+rVV10": {"on_each_member's_sign": {"agree": 2, "disagree": 0}, "on_each_pair's_order": {"agree": 1, "disagree": 0}, "mean_difference": -0.005, "mean_absolute_difference_as_percent_of_the_mean_size": 6.5, "mean_absolute_difference_in_changes_between_members_as_percent_of_their_mean_size": 15.3}, "ωB97M-V against r²SCAN+rVV10": {"on_each_member's_sign": {"agree": 2, "disagree": 0}, "on_each_pair's_order": {"agree": 1, "disagree": 0}, "mean_difference": 0.005, "mean_absolute_difference_as_percent_of_the_mean_size": 2.2, "mean_absolute_difference_in_changes_between_members_as_percent_of_their_mean_size": 5.1}}}]}